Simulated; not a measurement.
{"formula": "La4Ni3Al16", "space_group": "P4/mmm", "property": "relaxed structure and formation energy", "method": {"name": "r²SCAN", "program": "dft", "known_error": "On alloys and other crystals with few anions or none in our tests, it missed measured formation enthalpies by 0.05 eV per atom and volumes by 1.5% on average. Its competing phases and elements may have used any of our builds. Put on one zero, their energies agreed within 0.13 meV per atom in nine of ten, but about one magnetic run in fifty ended in another state."}, "notes": ["A learned potential took the relaxation's first steps, and DFT finished it. No distortion of lower symmetry was looked for, except any that an order of spins or orbitals brings, so the crystal may be unstable against one.", "The hull is built from a list of measured and predicted phases of these elements, in the same method. Most of those were relaxed by a learned potential and then loosely by DFT, which in a few left the potential's cell as it was.", "In our tests the cohesive energies of 22 transition metals missed by 0.4 eV per atom on average, and a compound carries its elements' errors in proportion.", "The states at the Fermi level are averaged over about 0.1 eV.", "A label such as Ni1 counts that element's sites, in the structure's order.", "The formation energy is relative to double hcp La, ferromagnetic fcc Ni and fcc Al.", "Our list of phases has no other structure of this formula, so none was compared."], "values": {"formation_energy_eV_per_atom": -0.43, "energy_above_hull_meV_per_atom": 114, "cohesive_energy_eV_per_atom": 4.22, "band_gap_eV": 0.0, "states_at_fermi_level_per_eV_per_atom": 0.26, "unenhanced_sommerfeld_coefficient_mJ_per_K2_per_mol_of_atoms": 0.62, "density_g_per_cm3": 4.42, "volume_Å3_per_atom": 19.0, "magnetic_order": "none", "dimensions_of_bonding": 3, "is_polar": false, "nearest_neighbours_Å": {"Ni–Al": 2.46, "Al–Al": 2.6, "La–Al": 3.1}, "neighbours": {"La": "12 Al (6 at 3.10 and 6 at 3.12 Å)", "Ni1": "6 Al (4 at 2.46 and 2 at 2.56 Å) [octahedron]", "Ni2": "8 Al at 2.55 Å [cube]", "Al1 and Al3": "1 Ni at 2.46 to 2.56 Å, 4 Al at 2.72 to 2.98 Å and 4 La at 3.12 Å", "Al2": "8 Al (4 at 2.98 and 4 at 3.03 Å) and 4 La at 3.10 Å [cuboctahedron]", "Al4": "2 Ni at 2.55 Å, 7 Al at 2.60 to 3.13 Å and 2 La at 3.10 Å"}, "shortest_distances_of_other_pairs_Å": {"La–Ni": 3.5}, "lowest_mixture_of_other_formulas": [{"formula": "LaNi2Al5", "space_group": "Immm", "share_of_atoms": 0.435, "formation_energy_eV_per_atom": -0.636, "structure_is_from": "the Materials Project"}, {"formula": "LaAl3", "space_group": "P6_3/mmc", "share_of_atoms": 0.391, "formation_energy_eV_per_atom": -0.481, "structure_is_from": "the Materials Project"}, {"formula": "LaNiAl6", "space_group": "P4/mmm", "share_of_atoms": 0.174, "formation_energy_eV_per_atom": -0.458, "structure_is_from": "Alexandria"}], "energy_above_that_mixture_meV_per_atom": 114}, "structure": {"cell": {"a": 6.191, "c": 11.399}, "sites": [["La", "4i", 0, 0.5, 0.1933], ["Ni", "1a", 0, 0, 0], ["Ni", "2e", 0, 0.5, 0.5], ["Al", "2g", 0, 0, 0.2248], ["Al", "2h", 0.5, 0.5, 0.1992], ["Al", "4j", 0.2805, 0.2805, 0], ["Al", "8r", 0.2527, 0.2527, 0.3858]], "relaxed_in": "r²SCAN", "before_relaxation": {"source": "a guess, made by putting other elements into a known structure and scaling its cell", "space_group": "P4/mmm", "cell": {"a": 6.241, "c": 11.425}, "sites": [["La", "4i", 0, 0.5, 0.1909], ["Ni", "1a", 0, 0, 0], ["Ni", "2e", 0, 0.5, 0.5], ["Al", "2g", 0, 0, 0.2206], ["Al", "2h", 0.5, 0.5, 0.1975], ["Al", "4j", 0.2792, 0.2792, 0], ["Al", "8r", 0.2542, 0.2542, 0.3815]]}}, "notes_on_the_results": {"notes": ["No lower state came from starting with parallel or opposed spins."]}, "run_times": {"relaxation_and_ground_state": ["The learned potential PET-OMat, first guess at the structure, which DFT may not use (23 atoms): 7 s on 4 vCPUs (Intel Xeon).", "r²SCAN single point, 2 runs (23 atoms): 14 s (72 k-points, light settings) and 23 s (32 k-points, spin-polarised) on 4 vCPUs (AMD EPYC).", "r²SCAN single point, 9 runs: from 9 s (23 atoms, 72 k-points, spin-polarised, light settings) to 28 s (46 atoms, 36 k-points, spin-polarised, light settings) on 16 vCPUs (AMD EPYC), summing to 2.3 min.", "r²SCAN relaxation (23 atoms, 100 k-points, 4 steps): 12 s on 16 vCPUs (Intel Xeon).", "r²SCAN single point with band energies (23 atoms, 100 k-points, bands at 78 k-points): 15 s on 16 vCPUs (AMD EPYC).", "Together these used 47 vCPU-minutes."]}}